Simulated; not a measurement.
{"series": "Exchange of hydroxide, oxide or water for C₂H₄O₂, to give B(III) with 1 × acetate, at a net charge of q", "what_changes": "the net charge q, by protons", "about": "These values are gathered from the members' own records, and the series may have further members that aren't given here. A pair of members is compared in the methods that have both. The methods disagree on it if two put it in opposite orders, each by more than any stated margin, and it's otherwise too close to tell if one is within that margin. Signs are counted likewise. A percentage is null where the mean size is within the margin. Agreement between methods doesn't show that they're right.", "quantities": [{"quantity": "log₁₀ K of exchange, with 12 outer waters", "methods_and_checks": ["Single points in def2-TZVPD and SMD water, with any CCSD(T) in a local approximation (DLPNO) and near its basis limit, on B3LYP-D4's structures and vibrations of the lowest forms that a learned potential proposed, at 25 °C. Any CCSD(T) has ωB97M-V's outer waters. All methods share their arrangements, which scatter by about 6 kJ/mol a solute, so small differences between members may be chance. We found too few measured constants of this sort to check it. As a rough guide, this is the check of our binding constants. Against 553 binding constants that were measured, or follow from measured constants, ωB97M-V's values with 12 outer waters were 2.5 powers of ten off on average (50% of their mean size), with a mean error of +1.8."], "members": [{"member": "q = 0", "note": "[B(OH)₃] + C₂H₄O₂ ⇌ [B(C₂H₃O₂)(OH)₂] + H₂O.", "ωB97M-V": -4.9, "PBE0-D3(BJ)": -6.7, "r²SCAN-D4": -6.2, "CCSD(T)": -4.6}, {"member": "q = −1", "note": "[B(OH)₄]⁻ + C₂H₄O₂ ⇌ [B(C₂H₃O₂)(OH)₃]⁻ + H₂O.", "ωB97M-V": 2.1, "PBE0-D3(BJ)": 0.7, "r²SCAN-D4": 1.0, "CCSD(T)": 2.3}], "agreement": {"margin": 0.5, "all methods": {"on_each_member's_sign": {"agree": 2, "disagree": 0}, "on_each_pair's_order": {"agree": 1, "disagree": 0}}, "PBE0-D3(BJ) against ωB97M-V": {"on_each_member's_sign": {"agree": 2, "disagree": 0}, "on_each_pair's_order": {"agree": 1, "disagree": 0}, "mean_difference": -1.6, "mean_absolute_difference_as_percent_of_the_mean_size": 45.7, "mean_absolute_difference_in_changes_between_members_as_percent_of_their_mean_size": 5.7}, "r²SCAN-D4 against ωB97M-V": {"on_each_member's_sign": {"agree": 2, "disagree": 0}, "on_each_pair's_order": {"agree": 1, "disagree": 0}, "mean_difference": -1.2, "mean_absolute_difference_as_percent_of_the_mean_size": 34.3, "mean_absolute_difference_in_changes_between_members_as_percent_of_their_mean_size": 2.9}, "CCSD(T) against ωB97M-V": {"on_each_member's_sign": {"agree": 2, "disagree": 0}, "on_each_pair's_order": {"agree": 1, "disagree": 0}, "mean_difference": 0.25, "mean_absolute_difference_as_percent_of_the_mean_size": 7.1, "mean_absolute_difference_in_changes_between_members_as_percent_of_their_mean_size": 1.4}}}, {"quantity": "log₁₀ K of exchange, with no outer waters", "methods_and_checks": ["Single points in def2-TZVPD and SMD water, with any CCSD(T) in a local approximation (DLPNO) and near its basis limit, on B3LYP-D4's structures and vibrations of the lowest forms that a learned potential proposed, at 25 °C. Each species' form was chosen by ωB97M-V, allowing for outer waters, and so needn't be its lowest without them, or in another method. We found too few measured constants of this sort to check it. As a rough guide, this is the check of our binding constants. Against 553 binding constants that were measured, or follow from measured constants, ωB97M-V's values with no outer waters were 9.3 powers of ten off on average (185% of their mean size), with a mean error of +9.3."], "members": [{"member": "q = 0", "note": "[B(OH)₃] + C₂H₄O₂ ⇌ [B(C₂H₃O₂)(OH)₂] + H₂O.", "ωB97M-V": -5.2, "PBE0-D3(BJ)": -5.3, "r²SCAN-D4": -5.2, "LC-ωPBE-D3(BJ)": -5.5, "CCSD(T)": -4.9}, {"member": "q = −1", "note": "[B(OH)₄]⁻ + C₂H₄O₂ ⇌ [B(C₂H₃O₂)(OH)₃]⁻ + H₂O.", "ωB97M-V": 3.2, "PBE0-D3(BJ)": 2.9, "r²SCAN-D4": 3.3, "LC-ωPBE-D3(BJ)": 3.0, "CCSD(T)": 3.4}], "agreement": {"margin": 0.5, "all methods": {"on_each_member's_sign": {"agree": 2, "disagree": 0}, "on_each_pair's_order": {"agree": 1, "disagree": 0}}, "PBE0-D3(BJ) against ωB97M-V": {"on_each_member's_sign": {"agree": 2, "disagree": 0}, "on_each_pair's_order": {"agree": 1, "disagree": 0}, "mean_difference": -0.2, "mean_absolute_difference_as_percent_of_the_mean_size": 4.8, "mean_absolute_difference_in_changes_between_members_as_percent_of_their_mean_size": 2.4}, "r²SCAN-D4 against ωB97M-V": {"on_each_member's_sign": {"agree": 2, "disagree": 0}, "on_each_pair's_order": {"agree": 1, "disagree": 0}, "mean_difference": 0.05, "mean_absolute_difference_as_percent_of_the_mean_size": 1.2, "mean_absolute_difference_in_changes_between_members_as_percent_of_their_mean_size": 1.2}, "LC-ωPBE-D3(BJ) against ωB97M-V": {"on_each_member's_sign": {"agree": 2, "disagree": 0}, "on_each_pair's_order": {"agree": 1, "disagree": 0}, "mean_difference": -0.25, "mean_absolute_difference_as_percent_of_the_mean_size": 6.0, "mean_absolute_difference_in_changes_between_members_as_percent_of_their_mean_size": 1.2}, "CCSD(T) against ωB97M-V": {"on_each_member's_sign": {"agree": 2, "disagree": 0}, "on_each_pair's_order": {"agree": 1, "disagree": 0}, "mean_difference": 0.25, "mean_absolute_difference_as_percent_of_the_mean_size": 6.0, "mean_absolute_difference_in_changes_between_members_as_percent_of_their_mean_size": 1.2}}}, {"quantity": "the product's shortest bond from the centre to that ligand, in Å", "methods_and_checks": ["B3LYP-D4 in C-PCM water, with no outer waters. Each species' form was chosen by ωB97M-V, allowing for outer waters, and so needn't be its lowest without them, or in another method."], "members": [{"member": "q = 0", "note": "In [B(C₂H₃O₂)(OH)₂].", "B3LYP-D4": 1.412}, {"member": "q = −1", "note": "In [B(C₂H₃O₂)(OH)₃]⁻.", "B3LYP-D4": 1.585}]}]}